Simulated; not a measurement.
{"formula": "FeMoF5", "space_group": "C2/c", "property": "effective masses", "method": {"name": "r²SCAN+U without spin–orbit coupling or phonons, as the bare bands' conductivity masses, averaged over each edge's carriers at 300 K", "program": "The DFT code and BoltzTraP2 26.3.1"}, "notes": ["A carrier's mass is the harmonic mean over directions.", "The distance to the next band is the least at one k-point, among the states within 0.1 eV of the edge.", "A density-of-states mass is that of one band with both spins which would hold as many carriers.", "The moments are held in their order, which a real crystal may have lost at 300 K. Another order, even of nearly the same energy, can halve or double a heavy mass.", "Values are capped at 50 mₑ. A heavier mass is only rough, and the interpolation's noise can make it far too light.", "These masses can depend strongly on the U, and with the same U two codes differed by a quarter in one of our tests. Real carriers in such a crystal may hop as small polarons, which are left out.", "Coordinates of k are in the reciprocal axes of the conventional cell.", "The remaining notes are on the crystal's structure and ground state.", "The gap in r²SCAN+U may be too narrow, but a U on Mo or W can also open a gap in a crystal that is really a metal.", "r²SCAN+U can choose the wrong magnetic order, or give one to a crystal that really has none."], "caution": "Some of these results are doubtful; see the notes after them.", "values": {"electron_mass_mₑ": 1.0, "electron_masses_by_direction_mₑ": {"at 2° from c": 0.72, "along b": 0.86, "at 2° from the normal to the bc plane": 2.7}, "electron_density_of_states_mass_mₑ": 0.72, "effective_density_of_conduction_states_at_300_K_per_cm3": 1.5e+19, "conduction_bottom_at": "Γ", "distance_to_the_next_conduction_band_of_its_spin_eV": 0.49, "distance_to_the_conduction_bottom_of_the_other_spin_eV": 0.26, "hole_mass_mₑ": 13, "hole_masses_by_direction_mₑ": {"along b": 7.2, "along c": 11, "normal to the bc plane": "over 50"}, "hole_density_of_states_mass_mₑ": 11, "effective_density_of_valence_states_at_300_K_per_cm3": 8.6e+20, "valence_top_at": "near k = (0, 0.51, 0)", "distance_to_the_next_valence_band_of_its_spin_eV": 0.0, "distance_to_the_valence_top_of_the_other_spin_eV": 1.96}, "structure": {"cell": {"a": 8.738, "b": 6.626, "c": 7.745, "beta": 115.49}, "sites": [["Fe", "4e", 0, 0.4954, 0.25], ["Mo", "4a", 0, 0, 0], ["F", "4e", 0, 0.1063, 0.25], ["F", "8f", 0.0197, 0.3049, 0.9648], ["F", "8f", 0.2427, 0.4574, 0.36]], "relaxed_in": "r²SCAN+U (U = 2.5 eV on Fe and 2.7 eV on Mo)", "starting_structure": "a calculated one from the Alexandria database"}, "ground_state": {"method": "r²SCAN+U", "program": "dft", "energy_above_hull_meV_per_atom": 61, "magnetic_order": "ferrimagnetic"}, "notes_on_the_results": {"notes": ["Holes, whose edge lies at a point near k = (0, 0.51, 0): 7.16 mₑ along b, 10.8 along c and 310 normal to the bc plane, with a harmonic mean of 12.8. Their density-of-states mass, that of one band with both spins which would hold as many carriers as all their valleys do, is 10.5 mₑ. At the edge's own wavevector, the next band of its spin lies 0.17 eV lower. Among the states within 0.1 eV of the edge, that vertical distance falls to zero. The other spin's edge lies about 1.96 eV lower.", "HSE06 puts the valence top at zone-boundary point k = (1, 0, 0), so the holes' masses may differ from these.", "HSE06 puts the conduction bottom in the other spin, so the electrons' masses may differ from these."], "on_the_method": {"known_error": "We have no test on magnets or on bands as narrow as its holes', whose masses depend strongly on the functional and the U, and whose real carriers often hop as small polarons."}}, "run_times": {"this_property": ["r²SCAN+U single point with band energies, 5 runs (14 atoms, 243 k-points, spin-polarised): from 21 s (bands at 159 k-points) to 48 s (bands at 320 k-points) on 16 vCPUs (AMD EPYC), summing to 2.9 min.", "BoltzTraP2, band interpolation and Boltzmann transport (14 atoms, 6 bands, 502 irreducible k-points): 7 s on 4 vCPUs (AMD EPYC).", "Together these used 46 vCPU-minutes."]}}